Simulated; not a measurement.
{"formula": "K3PuBr7", "space_group": "Cm", "property": "magnetic ground state among collinear orders", "method": {"name": "r²SCAN+rVV10", "program": "dft", "known_error": "On compounds of Ce, Yb and the actinides in our tests, it told rightly whether a magnet has a net moment or is an antiferromagnet in 29 of 41, and gave moments to 30 of 43 that have no magnetic order."}, "notes": ["The moments are spins alone, and a site's is that within a sphere whose radius is about 0.4 of its atom's shortest bond.", "A label such as Br1 counts that element's sites, in the structure's order.", "The values with spin–orbit coupling rest on a further run, with no atom moved and the spins started along c. All the others leave it out. A small change in an actinide's spin doesn't show that the coupling matters little.", "A partly filled 5f shell has several states in r²SCAN, and a calculation can end in one that is up to 0.1 eV per atom above the lowest, with another gap and another ranking of the magnetic orders.", "The moments on plutonium are the spins alone, without the orbital moment, which opposes the spin and is usually as large or larger. The real moments on plutonium, and their order, may be quite different, or they may vanish.", "r²SCAN puts the filled 5f levels of plutonium too high and the empty ones too low, so the real gap may be much wider than r²SCAN's, as it was by 1.5 to 2 eV in our tests of three dioxides.", "The ground state's two gaps alone don't show whether spin–orbit coupling has inverted the bands."], "caution": "Some of these results are doubtful; see the notes after them.", "values": {"magnetic_order": "ferromagnetic", "kind_of_order_is_decided_in_this_method": false, "net_moment_μB_per_formula_unit": 4.0, "magnetisation_T": 0.12, "site_moments_μB": {"Pu": 4.07, "Br1": -0.03, "Br2": -0.04, "Br3": -0.04, "Br4": -0.04, "Br5": -0.04}, "with_spin_orbit": {"sizes_of_spin_moments_μB": {"Pu": 3.85}, "net_spin_moment_μB_per_formula_unit": 3.86}, "without_it_on_the_same_k_points": {"sizes_of_spin_moments_μB": {"Pu": 4.07}, "net_spin_moment_μB_per_formula_unit": 4.0}, "list_of_orders": [{"order": "spins opposed in all of the Pu–Pu pairs at 7.30 Å and none at 7.59 Å", "energy_meV_per_magnetic_atom": -0.1}, {"order": "parallel spins", "energy_meV_per_magnetic_atom": 0}, {"order": "spins opposed in half of the Pu–Pu pairs at 7.30 Å and none at 7.59 Å", "energy_meV_per_magnetic_atom": 0.3}, {"order": "spins opposed in half of the Pu–Pu pairs at 7.30 Å and all at 7.59 Å", "energy_meV_per_magnetic_atom": 0.6}]}, "structure": {"cell": {"a": 9.405, "b": 11.156, "c": 7.589, "beta": 103.33}, "sites": [["K", "2a", 0, 0, 0], ["K", "4b", -0.0081, 0.2718, 0.5324], ["Pu", "2a", 0.4916, 0, 0.0359], ["Br", "2a", 0.3264, 0, 0.2974], ["Br", "2a", 0.6501, 0, 0.7709], ["Br", "2a", 0.9797, 0, 0.5662], ["Br", "4b", 0.1709, 0.3246, 0.225], ["Br", "4b", 0.3136, 0.176, 0.8451]], "relaxed_in": "r²SCAN+rVV10", "starting_structure": "a calculated one from the Alexandria database"}, "ground_state": {"method": "r²SCAN+rVV10", "program": "dft", "energy_above_hull_meV_per_atom": 63}, "notes_on_the_results": {"notes": ["By their coarse meshes of k-points, the list's energies can be several meV off.", "The crystal's relaxation moved far from the starting structure.", "The magnetic order is undecided, since the lowest states are too close to rank with confidence. One of them has opposed spins and no net moment, and the values are for another. The spins lie 7.3 Å or more apart and hardly couple, so they would be paramagnetic at all but the lowest temperatures.", "No state is clearly lower than this one, of those found from ten collinear starts. The list's distances and energies, per Pu, are from rougher runs with fewer k-points, on the structure relaxed from parallel spins. With the full k-points, and relaxed only where that promised a gain, the best other state lies 0.1 meV per Pu lower. That is so slight that parallel spins are shown by convention. In the rougher runs, an opposed order at +0.3 meV per Pu has a gap in r²SCAN+rVV10 that is 0.07 eV wider than parallel spins'. The list leaves out further states, from +0.7 up."]}}